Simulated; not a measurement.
{"formula": "LaAlSe2", "space_group": "Pm", "property": "band gap", "method": {"name": "HSE06, without phonons or spin–orbit coupling, but for the values that name the coupling", "program": "dft", "known_error": "In our tests on 27 semiconductors to which it gave under 1 eV, HSE06 missed the measured gap by 0.2 eV on average."}, "notes": ["HSE06's band edges were sought on its k-mesh, at points where the ground state's bands lie at or near their edges, and where its own levels pointed to a narrower gap. So a place that symmetry doesn't fix is usually taken from those bands, and is only rough.", "Coordinates of k are in the reciprocal axes of the conventional cell."], "values": {"band_gap_eV": 0.63, "gap_type": "indirect", "valence_top_at": "near k = (0.47, 0, −0.36)", "conduction_bottom_at": "near k = (0.01, 0, −0.34)", "least_direct_gap_eV": 1.32, "least_direct_gap_at": "near k = (0.44, 0, −0.28)", "band_gap_with_spin_orbit_eV": 0.61}, "structure": {"cell": {"a": 4.287, "b": 4.168, "c": 5.939, "beta": 109.66}, "sites": [["La", "1a", 0, 0, 0], ["Al", "1b", 0.3596, 0.5, 0.424], ["Se", "1a", 0.7109, 0, 0.421], ["Se", "1b", 0.4332, 0.5, 0.8499]], "relaxed_in": "r²SCAN", "starting_structure": "a calculated one from the Alexandria database"}, "ground_state": {"method": "r²SCAN", "program": "dft", "energy_above_hull_meV_per_atom": 120, "band_gap_eV": 0.48, "magnetic_order": "none"}, "notes_on_the_results": {"notes": ["The gap with spin–orbit coupling is HSE06's, less the 0.02 eV that the coupling takes from the gap in r²SCAN on this structure."]}, "run_times": {"this_property": ["HSE06 single point with band energies (4 atoms, 160 k-points, bands at 10 k-points): 17 s on 16 vCPUs (AMD EPYC).", "r²SCAN+SOC single point with band energies (4 atoms, 160 k-points, with a search for the band edges over many further k-points): 11 s on 16 vCPUs (AMD EPYC).", "Together these used 7.5 vCPU-minutes.", "Of these, the runs added for a study of the band edges with spin–orbit coupling (methods run: r²SCAN+SOC) used 2.9 vCPU-minutes.", "A calculation may also rest on runs that weren't added for it."]}}